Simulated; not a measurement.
{"formula": "V6AlSb", "space_group": "Amm2", "property": "a calculation that gave no result", "of": {"calculation": "magnetocrystalline anisotropy", "settings": {"functional": "r2SCAN", "self-consistent": false}}, "method": {"name": "magnetocrystalline anisotropy, for the crystal as relaxed in r²SCAN", "program": "dft"}, "caution": "The crystal's structure or ground state is in some doubt; see the notes after the results.", "structure": {"cell": {"a": 4.36, "b": 5.878, "c": 9.014}, "sites": [["V", "2a", 0, 0, 0], ["V", "2b", 0.5, 0, 0.2641], ["V", "4d", 0, 0.23, 0.2309], ["V", "4e", 0.5, 0.2486, 0.0308], ["Al", "2a", 0, 0, 0.4788], ["Sb", "2b", 0.5, 0, 0.7845]], "relaxed_in": "r²SCAN", "starting_structure": "a calculated one from the Alexandria database"}, "ground_state": {"method": "r²SCAN", "program": "dft", "energy_above_hull_meV_per_atom": 93, "magnetic_order": "ferrimagnetic", "kind_of_order_is_decided_in_this_method": false}, "notes_on_the_results": {"notes": ["The anisotropy is not settled, since the spins' response to spin–orbit coupling comes out unstable. An unstable response may be the method's fault, or the calculated collinear order may be no minimum.", "The remaining notes are on the crystal's structure and ground state.", "Another structure of this formula, one from the Materials Project in space group Pm-3, lies 30 meV per atom below the crystal.", "The magnetic order is undecided, since the lowest states are too close to rank with confidence. DFT often gives a metal weak moments that the real one lacks, so this one's may not be real."]}, "run_times": {"this_calculation": ["r²SCAN single point with force-theorem magnetic anisotropy, stopped by an error, 3 runs (8 atoms, 441 k-points, spin-polarised): 79 to 94 s each on 16 vCPUs (Intel Xeon), summing to 4.3 min."]}}